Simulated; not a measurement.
{"formula": "GdScGeH", "space_group": "I4/mmm", "property": "orbital make-up of the electronic states", "method": {"name": "r²SCAN, with Löwdin's projections of the states", "program": "our DFT code", "known_error": "In our tests on 61 crystals, our DFT code and VASP agreed within 0.05 eV on a centre and 1 point on a share nine times in ten, but another choice of orbitals often changes a share by 10 to 60% of itself, and typically moves a centre by 0.1 eV, or by 0.3 for an early metal's d and 0.7 for a metal's p."}, "notes": ["Our DFT code projects the states on free atoms' orbitals, made orthogonal by Löwdin's method, and our own script averages over energy, so counts and shares are approximate.", "A shell's centre is the mean energy of the middle 80% of its filled states, over all its element's atoms, and its marks are the means around their 10% and 90% points. Its count includes its share of the bonds, so a formally empty shell has one too.", "r²SCAN puts Gd's filled 4f states about 3 eV too high, and its empty ones too low.", "Energies are from the Fermi level, and states are counted down to −12 eV, or −17 for Gd 5d, Sc 3d, Ge 4s and Ge 4p. A shell may have gaps between its marks, so its centre is a mean and needn't be a level. Weight in a distant band can pull a mark far out, and the centre too.", "Densities of states are of both spins, and are converged to about 5%, except beside narrow peaks and in dips. Those at the Fermi level are averaged over about 0.1 eV, so beside a steep edge they take in its tail.", "The rest of the states lies in shells that aren't named, such as most elements' outer s, or in no orbital, as between the atoms. Most metals' empty p shells aren't projected on, so their neighbours' counts and shares take in part of that weight.", "The d shells of Gd and Sc are wide enough to take in part of the neighbours' states, so their weight in the filled states and at the Fermi level can be too high.", "These states are calculated without spin–orbit coupling, which would split Gd 4f.", "The remaining notes are on the crystal's structure and ground state.", "r²SCAN can choose the wrong magnetic order in a metal."], "caution": "The crystal's structure or ground state is in some doubt; see the notes after the results.", "structure": {"cell": {"a": 4.161, "c": 16.494}, "sites": [["Gd", "4e", 0, 0, 0.183], ["Sc", "4c", 0, 0.5, 0], ["Ge", "4e", 0, 0, 0.3854], ["H", "4d", 0, 0.5, 0.25]], "relaxed_in": "r²SCAN", "starting_structure": "a calculated one from the Open Quantum Materials Database"}, "values": {"filled_shells": {"Gd 5d": {"electrons_per_atom": 2.1, "centre_eV": -2.76, "lower_mark_eV": -6.5, "upper_mark_eV": -0.7}, "Gd 4f": {"electrons_per_atom": 7.1, "centre_eV": -5.36, "lower_mark_eV": -5.5, "upper_mark_eV": -5.2}, "Sc 3d": {"electrons_per_atom": 1.8, "centre_eV": -1.5, "lower_mark_eV": -4.8, "upper_mark_eV": -0.3}, "Ge 4s": {"electrons_per_atom": 1.4, "centre_eV": -8.34, "lower_mark_eV": -9.0, "upper_mark_eV": -6.3}, "Ge 4p": {"electrons_per_atom": 3.2, "centre_eV": -1.95, "lower_mark_eV": -3.9, "upper_mark_eV": -0.8}, "H 1s": {"electrons_per_atom": 1.1, "centre_eV": -4.69, "lower_mark_eV": -5.8, "upper_mark_eV": -2.4}}, "states_at_the_fermi_level_per_eV_per_atom": 0.31, "mean_states_per_eV_per_atom_in_ranges_from_the_fermi_level": {"−1.5 to 0 eV": 0.48, "−0.3 to 0 eV": 0.31, "0 to 0.3 eV": 0.36, "0 to 1.5 eV": 0.52}, "shares_at_the_fermi_level_percent": {"Sc 3d": 52, "Gd 5d": 16, "Ge 4p": 15, "Gd 4f": 2, "H 1s": 2, "the rest": 13}, "states_at_the_fermi_level_per_eV_per_atom_of_its_element": {"Gd 5d": 0.2, "Gd 4f": 0.028, "Sc 3d": 0.64, "Ge 4s": 0.006, "Ge 4p": 0.19, "H 1s": 0.021}}, "ground_state": {"method": "r²SCAN", "program": "our DFT code", "energy_above_hull_meV_per_atom": 83, "magnetic_order": "antiferromagnetic", "kind_of_order_is_decided_in_this_method": false}, "notes_on_the_results": {"notes": ["Within 1.5 eV of the Fermi level the density of states, per eV and atom and averaged over about 0.1 eV, is highest (1.62) at the upper end of that range. Within 1.5 eV of the Fermi level it is lowest (0.29) at −0.15 eV.", "The remaining notes are on the crystal's structure and ground state.", "The magnetic order is undecided, since the lowest states are too close to rank with confidence."]}, "run_times": {"this_property": ["Our DFT code, r²SCAN single point with density of states (16 atoms, 243 k-points, 1,024-point k-mesh for the density of states, spin-polarised): 77 s on 16 vCPUs (AMD EPYC)."]}}